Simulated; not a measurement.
{"formula": "Sr2Au3Zn6", "space_group": "P-62m", "property": "optical response and colour of a metal", "method": {"name": "r²SCAN", "program": "dft", "known_error": "In our tests on 21 metals, its reflectance near 633 nm missed the measured one by 4 percentage points in the median, but by 19 to 28 in copper, TiN and AuAl₂, and in an earlier test by 38 in VN."}, "notes": ["The spectrum is that of independent particles, without local fields or spin–orbit coupling. The free electrons' damping isn't calculated, but taken as 0.1 eV. The transitions between bands are smeared by 0.1 eV, and their lifetimes, which would smooth peaks and dips, are left out.", "A reflectance is a flat surface's at normal incidence, and the colour is that of its mirror reflection in daylight. They and ε are means over polarisations. The film is free-standing and has that mean ε, and the sunlight is AM1.5G. The sphere is far smaller than the wavelength, and a value for a range is a mean over photon energy.", "r²SCAN puts the filled d bands of Au too high, so any transitions from them begin too low, in a true metal by some tenths of an eV.", "The lowest plasmon is taken as the first energy at which ε₁ rises through zero with an ε₂ under 2, or under 5 if that zero is sharp. The strongest peak of energy loss can lie far higher. Over 8 eV ε₁ often grazes zero, so the plasmon can be many eV wide, and another zero could have counted. Its energy hasn't been tested against measurement."], "values": {"unscreened_plasma_energy_of_free_electrons_eV": 4.83, "least_unscreened_plasma_energy_over_polarisations_eV": 4.4, "polarisation_of_plasmon_and_onset": "along c", "lowest_plasmon_eV": 8.95, "interband_onset_eV": null, "reflectance_percent": {"450 nm": 66, "550 nm": 74, "633 nm": 74, "650 nm": 74}, "permittivity_at_633_nm": {"ε1": -17, "ε2": 16}, "interband_ε2": {"0.5 eV": 115, "0.75 eV": 71, "1 eV": 39, "1.25 eV": 25, "1.5 eV": 23, "2 eV": 15, "3 eV": 6.8, "5 eV": 4.2}, "plasmonic_quality_−ε1/ε2_at_633_nm": 1.0, "colour_CIELAB": {"L*": 88, "a*": -1, "b*": 5, "C*": 5}, "sunlight_absorbed_by_an_opaque_piece_percent": 25, "daylight_through_a_10_nm_film_percent": 28, "width_of_hyperbolic_range_eV": 0.0, "absorption_of_a_small_sphere_in_water_um2_per_um3": {"400 to 700 nm": 19, "700 to 1350 nm": 3.6}, "mean_interband_ε2_from_800_to_2500_nm": 47}, "structure": {"cell": {"a": 7.851, "c": 4.236}, "sites": [["Sr", "2c", "1/3", "2/3", 0], ["Au", "3g", 0.3841, 0, 0.5], ["Zn", "3f", 0.1855, 0, 0], ["Zn", "3g", 0.7217, 0, 0.5]], "relaxed_in": "r²SCAN", "starting_structure": "a calculated one from the Alexandria database"}, "ground_state": {"method": "r²SCAN", "program": "dft", "energy_above_hull_meV_per_atom": 51, "magnetic_order": "none"}, "notes_on_the_results": {"notes": ["The free electrons' plasma energy is 4.83 eV (4.4 across c and 5.6 along c). The plasmon is given for light polarised along c, where the crystal conducts best. That polarisation's ε₁ first rises through zero at 7.16 eV, but with an ε₂ of 2.3 that is too damped to count as a plasmon. With such a loss a zero counts only if its width is under a fifth of its energy, and this one's width is 4.57 eV. The lowest zero that is sharp, or has little loss, is the plasmon at 8.95 eV.", "Up to 8 eV, the mean ε₂ of the transitions between bands has a local peak of 4.4 at 5.2 eV. For light polarised along c, the ε₂ of the transitions between bands is already over 1 at 0.3 eV, the lowest energy that is looked at, so no onset is given. A clear window, in which it stays under 1 just above the plasmon, is looked for only where the plasmon lies under 5 eV.", "At 633 nm, depending on the polarisation, it reflects 73% across c and 78% along c, a contrast of 5 points.", "Between 0.5 and 5 eV, a small sphere of it in water absorbs with its most prominent peak at 3.90 eV, where its cross-section for each volume is 149 μm² per μm³ and ε is −3.2 + 2.8i. The sphere's plasmon needs ε₁ near −3.5 and a small ε₂.", "From 7.17 eV to 7.53 eV, ε₁ is negative for one polarisation and positive for another, and that is the widest of several such stretches. But to count as hyperbolic it has to be larger in size than ε₂ in both, and no such range is 0.05 eV wide. Within that stretch it comes nearest at 7.44 eV, where ε is −0.74 + 1.9i across c and 0.08 + 2.5i along c."]}, "run_times": {"this_property": ["r²SCAN single point with independent-particle optics (11 atoms, 360 k-points, 153 bands, k·p interpolation between the k-points): 88 s on 4 vCPUs (AMD EPYC)."]}}